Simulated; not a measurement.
{"formula": "EuSbO2Br", "space_group": "Cmcm", "property": "magnetic ground state among collinear orders", "method": {"name": "r²SCAN", "program": "dft", "known_error": "On compounds whose moments are Eu's in our tests, it told rightly whether a magnet has a net moment or is an antiferromagnet in 40 of 65, gave a net moment to 25 of the 51 antiferromagnets, and gave moments to all 6 that have no magnetic order. Its competing phases and elements may have used any of our builds. Put on one zero, their energies agreed within 0.13 meV per atom in nine of ten, but about one magnetic run in fifty ended in another state."}, "notes": ["The moments are spins alone, and a site's is that within a sphere whose radius is about 0.4 of its atom's shortest bond.", "The values with spin–orbit coupling rest on a further run, with no atom moved and the spins started along c. All the others leave it out.", "r²SCAN can make the volume of a compound of divalent Eu 5% too small.", "r²SCAN puts europium's filled 4f states too high, so the real gap may be much wider than r²SCAN's.", "The ground state's two gaps alone don't show whether spin–orbit coupling has inverted the bands.", "With spin–orbit coupling a gap in r²SCAN is usually too narrow, unless the bands are inverted, so it needn't be nearer the real one than the gap without."], "caution": "Some of these results are doubtful; see the notes after them.", "structure": {"cell": {"a": 5.708, "b": 12.542, "c": 5.494}, "sites": [["Eu", "4c", 0, 0.1134, 0.25], ["Sb", "4c", 0, 0.4257, 0.25], ["O", "8e", 0.2752, 0, 0], ["Br", "4c", 0, 0.7559, 0.25]], "relaxed_in": "r²SCAN", "starting_structure": "a calculated one, made by putting other elements into a structure from the Materials Project or the Crystallography Open Database and relaxing it with the learned potential PET-OMat"}, "values": {"magnetic_order": "ferromagnetic", "kind_of_order_is_decided_in_this_method": true, "net_moment_μB_per_formula_unit": 7.0, "magnetisation_T": 0.83, "site_moments_μB": {"Eu": 6.76}, "with_spin_orbit": {"sizes_of_spin_moments_μB": {"Eu": 6.73}, "net_spin_moment_μB_per_formula_unit": 6.98}, "without_it_on_the_same_k_points": {"sizes_of_spin_moments_μB": {"Eu": 6.76}, "net_spin_moment_μB_per_formula_unit": 7.0}, "list_of_orders": [{"order": "parallel spins", "energy_meV_per_magnetic_atom": 0}, {"order": "spins opposed in none of the Eu–Eu pairs at 3.95 Å, half at 5.24 Å and half at 6.89 Å", "energy_meV_per_magnetic_atom": 1.1}, {"order": "spins opposed in none of the Eu–Eu pairs at 3.95 Å, all at 5.24 Å and all at 6.89 Å", "energy_meV_per_magnetic_atom": 1.3}, {"order": "spins opposed in half of the Eu–Eu pairs at 3.95 Å, half at 5.24 Å and none at 6.89 Å", "energy_meV_per_magnetic_atom": 1.7}, {"order": "spins opposed in all of the Eu–Eu pairs at 3.95 Å, all at 5.24 Å and none at 6.89 Å", "energy_meV_per_magnetic_atom": 1.9}]}, "ground_state": {"method": "r²SCAN", "program": "dft", "energy_above_hull_meV_per_atom": 0}, "notes_on_the_results": {"notes": ["By their coarse meshes of k-points, the list's energies can be several meV off.", "Going by its formulas, the lowest mixture of competing phases holds more trivalent Eu than the crystal does. r²SCAN binds that ion too weakly, and so puts the crystal too low against that mixture.", "This is the lowest state found from nine collinear starts. The list's distances and energies, per Eu, are from rougher runs with fewer k-points, on the structure relaxed from parallel spins. With the full k-points, and relaxed only where that promised a gain, the best other state lies 1.1 meV per Eu higher. The list leaves out further states, from +2.1 up."]}}